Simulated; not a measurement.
{"formula": "K3MoF7", "space_group": "Cm", "property": "effective masses", "method": {"name": "r²SCAN+U without spin–orbit coupling or phonons, as the bare bands' conductivity masses, averaged over each edge's carriers at 300 K", "program": "The DFT code and BoltzTraP2 26.3.1"}, "notes": ["A carrier's mass is the harmonic mean over directions.", "The distance to the next band is the least at one k-point, among the states within 0.1 eV of the edge.", "A density-of-states mass is that of one band with both spins which would hold as many carriers.", "The moments are held in their order, which a real crystal may have lost at 300 K. Another order, even of nearly the same energy, can halve or double a heavy mass.", "Values are capped at 50 mₑ. A heavier mass is only rough, and the interpolation's noise can make it far too light.", "These masses can depend strongly on the U, and with the same U two codes differed by a quarter in one of our tests. Real carriers in such a crystal may hop as small polarons, which are left out.", "Coordinates of k are in the reciprocal axes of the conventional cell.", "The remaining notes are on the crystal's structure and ground state.", "The gap in r²SCAN+U may be too narrow, but a U on Mo or W can also open a gap in a crystal that is really a metal.", "r²SCAN+U can choose the wrong magnetic order, or give one to a crystal that really has none."], "caution": "Some of these results are doubtful; see the notes after them.", "values": {"electron_mass_mₑ": "over 50", "electron_masses_by_direction_mₑ": {"at 9° from the normal to the bc plane": 46, "along b": "over 50", "at 9° from c": "over 50"}, "electron_density_of_states_mass_mₑ": 16, "effective_density_of_conduction_states_at_300_K_per_cm3": 1.7e+21, "conduction_bottom_at": "zone-boundary point k = (1, 0, −0.5)", "distance_to_the_next_conduction_band_of_its_spin_eV": 1.12, "distance_to_the_conduction_bottom_of_the_other_spin_eV": 0.83, "hole_mass_mₑ": "over 50", "hole_masses_by_direction_mₑ": {"at 4° from the normal to the ab plane": 46, "along b": 49, "at 4° from a": "over 50"}, "hole_density_of_states_mass_mₑ": 26, "effective_density_of_valence_states_at_300_K_per_cm3": 3.4e+21, "valence_top_at": "near k = (0.48, 0, −0.18)", "distance_to_the_next_valence_band_of_its_spin_eV": 0.0, "distance_to_the_valence_top_of_the_other_spin_eV": 2.22}, "structure": {"cell": {"a": 8.416, "b": 8.129, "c": 6.759, "beta": 124.55}, "sites": [["K", "2a", 0, 0, 0], ["K", "4b", 0.007, 0.2662, 0.517], ["Mo", "2a", 0.4595, 0, 0.9831], ["F", "2a", 0.1666, 0, 0.7637], ["F", "2a", 0.3655, 0, 0.2047], ["F", "2a", 0.6357, 0, 0.8695], ["F", "4b", 0.1379, 0.3333, 0.2296], ["F", "4b", 0.3784, 0.213, 0.7865]], "relaxed_in": "r²SCAN+U (U = 2.7 eV on Mo)", "starting_structure": "a calculated one from the Open Quantum Materials Database"}, "ground_state": {"method": "r²SCAN+U", "program": "dft", "energy_above_hull_meV_per_atom": 0, "magnetic_order": "ferromagnetic", "kind_of_order_is_decided_in_this_method": false}, "notes_on_the_results": {"notes": ["Electrons, whose edge lies at the zone-boundary point k = (1, 0, −0.5): 45.7 mₑ at 9° from the normal to the bc plane, 85 along b and 200 at 9° from c, with a harmonic mean of 78. Their density-of-states mass, that of one band with both spins which would hold as many carriers as all their valleys do, is 16.3 mₑ. At the edge's own wavevector, the next band of its spin lies 1.28 eV higher. Among the states within 0.1 eV of the edge, that vertical distance falls to about 1.12 eV. The other spin's edge lies about 0.83 eV higher.", "Holes, whose edge lies at a point near k = (0.48, 0, −0.18): 46.0 mₑ at 4° from the normal to the ab plane, 48.7 along b and 170 at 4° from a, with a harmonic mean of 62. Their density-of-states mass, that of one band with both spins which would hold as many carriers as all their valleys do, is 26.4 mₑ. At the edge's own wavevector, the next band of its spin lies 0.06 eV lower. Among the states within 0.1 eV of the edge, that vertical distance falls to zero. The other spin's edge lies about 2.22 eV lower.", "HSE06 puts the valence top at zone-boundary point k = (1, 0, −0.5), so the holes' masses may differ from these.", "The remaining notes are on the crystal's structure and ground state.", "The magnetic order is undecided, since the lowest states are too close to rank with confidence."], "on_the_method": {"known_error": "We have no test on magnets or on bands as narrow as its electrons' and holes', whose masses depend strongly on the functional and the U, and whose real carriers often hop as small polarons."}}, "run_times": {"this_property": ["r²SCAN+U single point with band energies, 5 runs (11 atoms, 240 k-points, spin-polarised): from 16 s (bands at 1 k-point) to 45 s (bands at 320 k-points) on 16 vCPUs (AMD EPYC), summing to 2.5 min.", "BoltzTraP2, band interpolation and Boltzmann transport (11 atoms, 3 bands, 106 irreducible k-points): 4 s on 4 vCPUs (AMD EPYC).", "Together these used 39 vCPU-minutes."]}}